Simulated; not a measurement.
{"formula": "TiPdAl2", "space_group": "P4/mmm", "property": "orbital make-up of the electronic states", "method": {"name": "r²SCAN, with Löwdin's projections of the states", "program": "our DFT code", "known_error": "In our tests on 61 crystals, our DFT code and VASP agreed within 0.05 eV on a centre and 1 point on a share nine times in ten, but another choice of orbitals often changes a share by 10 to 60% of itself, and typically moves a centre by 0.1 eV, or by 0.3 for an early metal's d and 0.7 for a metal's p."}, "notes": ["Our DFT code projects the states on free atoms' orbitals, made orthogonal by Löwdin's method, and our own script averages over energy, so counts and shares are approximate.", "A shell's centre is the mean energy of the middle 80% of its filled states, over all its element's atoms, and its marks are the means around their 10% and 90% points. Its count includes its share of the bonds, so a formally empty shell has one too.", "Energies are from the Fermi level, and states are counted down to −12 eV, or −17 for Ti 3d and Al 3p. A shell may have gaps between its marks, so its centre is a mean and needn't be a level. Weight in a distant band can pull a mark far out, and the centre too.", "Densities of states are of both spins, and are converged to about 5%, except beside narrow peaks and in dips. Those at the Fermi level are averaged over about 0.1 eV, so beside a steep edge they take in its tail.", "The rest of the states lies in shells that aren't named, such as most elements' outer s, or in no orbital, as between the atoms. Most metals' empty p shells aren't projected on, so their neighbours' counts and shares take in part of that weight."], "caution": "The crystal's structure or ground state is in some doubt; see the notes after the results.", "values": {"filled_shells": {"Ti 3d": {"electrons_per_atom": 3.0, "centre_eV": -1.59, "lower_mark_eV": -4.9, "upper_mark_eV": -0.3}, "Pd 4d": {"electrons_per_atom": 9.2, "centre_eV": -3.78, "lower_mark_eV": -5.2, "upper_mark_eV": -1.9}, "Al 3p": {"electrons_per_atom": 2.3, "centre_eV": -3.39, "lower_mark_eV": -7.0, "upper_mark_eV": -0.7}}, "states_at_the_fermi_level_per_eV_per_atom": 0.5, "mean_states_per_eV_per_atom_in_ranges_from_the_fermi_level": {"−1.5 to 0 eV": 0.66, "−0.3 to 0 eV": 0.51, "0 to 0.3 eV": 0.43, "0 to 1.5 eV": 0.52}, "shares_at_the_fermi_level_percent": {"Ti 3d": 60, "Al 3p": 21, "Pd 4d": 12, "the rest": 8}, "states_at_the_fermi_level_per_eV_per_atom_of_its_element": {"Ti 3d": 1.2, "Pd 4d": 0.23, "Al 3p": 0.21}}, "structure": {"cell": {"a": 4.007, "c": 3.774}, "sites": [["Ti", "1a", 0, 0, 0], ["Pd", "1c", 0.5, 0.5, 0], ["Al", "2e", 0, 0.5, 0.5]], "relaxed_in": "r²SCAN", "starting_structure": "a calculated one from the Alexandria database"}, "ground_state": {"method": "r²SCAN", "program": "our DFT code", "energy_above_hull_meV_per_atom": 62, "magnetic_order": "antiferromagnetic", "kind_of_order_is_decided_in_this_method": false}, "notes_on_the_results": {"notes": ["Within 1.5 eV of the Fermi level the density of states, per eV and atom and averaged over about 0.1 eV, is highest (1.11) at the upper end of that range. Within 1.5 eV of the Fermi level it is lowest (0.29) at +1.10 eV.", "The remaining notes are on the crystal's structure and ground state.", "Another structure of this formula, one from Alexandria in space group P4/mmm too but with its atoms arranged differently, lies 51 meV per atom below the crystal.", "The magnetic order is undecided, since the lowest states are too close to rank with confidence. Only some starts reach its moments, and DFT often gives such a metal moments that the real one lacks, so this one's may not be real."]}, "run_times": {"this_property": ["Our DFT code, r²SCAN single point with density of states, 2 runs (8 atoms, 405 k-points, 2,304-point k-mesh for the density of states, spin-polarised): 17 to 19 s each on 16 vCPUs (Intel Xeon)."]}}